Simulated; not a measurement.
{"formula": "Tb5Pd2In4", "space_group": "Pbam", "property": "magnetic ground state among collinear orders", "method": {"name": "r²SCAN", "program": "our DFT code", "known_error": "On metals with no moment on V to Ni or in an f shell in our tests, it told rightly whether a magnet has a net moment or is an antiferromagnet in 4 of 7, gave moments to 7 of 18 that have no magnetic order, and made weak magnets' moments several times too large. Its competing phases and elements may have used any of our builds. Put on one zero, their energies agreed within 0.13 meV per atom in nine of ten, but about one magnetic run in fifty ended in another state."}, "notes": ["The moments are spins alone, and a site's is that within a sphere whose radius is about 0.4 of its atom's shortest bond.", "A label such as Tb1 counts that element's sites, in the structure's order.", "The polarisation is averaged over about 0.1 eV.", "Tb is calculated as trivalent, with its 4f electrons held in the core, so their moment and levels are left out. Its PAW file is pslibrary's, regenerated with an added f projector that was set by agreement with VASP."], "caution": "Some of these results are doubtful; see the notes after them.", "values": {"magnetic_order_without_4f_moments": "ferromagnetic", "kind_of_order_is_decided_in_this_method": false, "net_moment_without_4f_moments_μB_per_formula_unit": 0.26, "magnetisation_without_4f_moments_T": 0.011, "site_moments_without_4f_moments_μB": {"Tb1": 0.09}, "spin_polarisation_at_fermi_level_percent_without_4f_moments": 9, "list_of_orders": [{"order": "parallel spins", "energy_meV_per_magnetic_atom": -6.3}, {"order": "no moments", "energy_meV_per_magnetic_atom": 0}]}, "structure": {"cell": {"a": 8.049, "b": 18.241, "c": 3.653}, "sites": [["Tb", "2a", 0, 0, 0], ["Tb", "4g", 0.1178, 0.4171, 0], ["Tb", "4g", 0.2434, 0.22, 0], ["Pd", "4h", 0.0265, 0.3045, 0.5], ["In", "4h", 0.0753, 0.8501, 0.5], ["In", "4h", 0.2096, 0.5692, 0.5]], "relaxed_in": "r²SCAN", "starting_structure": "a calculated one from the Materials Project"}, "ground_state": {"method": "r²SCAN", "program": "our DFT code", "energy_above_hull_meV_per_atom": 0}, "notes_on_the_results": {"notes": ["By their coarse meshes of k-points, the list's energies can be several meV off.", "Its only moments lie outside the 4f shells of Tb. The real crystal's order would be set by the 4f moments, which are left out.", "The magnetic order is undecided, since the lowest states are too close to rank with confidence. The values are for one of them. DFT often gives a metal weak moments, outside its 4f shells, that the real one lacks, so this one's may not be real. In the real crystal, ordered 4f spins can induce such weak moments, and set their order.", "No state is clearly lower than this one, of those found from seven collinear starts. The list's distances and energies, per magnetic atom, are from rougher runs with fewer k-points, on the structure relaxed from parallel spins. With the two compared states relaxed and with the full k-points, the best other state lies 2.0 meV per magnetic atom higher. One rougher run, whose opposed spins are slight within the atomic spheres, ended 0.8 meV per magnetic atom above parallel spins, and isn't counted among the other states. The atoms that count as magnetic here are 1/5 of the Tb."]}}